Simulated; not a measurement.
{"material": "amorphous Si₆₂Sr₃₂Al₆ oxide", "nominal_atomic_percent": {"Al": 2.26, "O": 62.26, "Si": 23.4, "Sr": 12.08}, "how_its_cells_were_made": "The learned potential PET-MAD-S 1.6 cooled 6 melts of about 99 atoms (starting temperature 3900 to 4300 K) at 86 to 95 K/ps, with its pressure corrected to DFT's, to 45% of their starting temperature, and then to 300 K in a few ps. VASP, in r²SCAN+rVV10 without spin, then relaxed each glass's atoms and volume at 0 K. Springs kept the hot anions from pairing. So fast a quench leaves more disorder than a real glass has, and the composition may really crystallise or unmix.", "cell": "Number 2 of 6. One cell's values scatter about the glass's.", "atoms_in_the_cell": {"Al": 2, "O": 61, "Si": 23, "Sr": 12}, "structure": {"method": "A learned potential's quench, last relaxed in r²SCAN+rVV10 by our DFT code.", "cubic_cell_side_angstrom": 11.293, "positions_angstrom": {"Al": [[1.87, 6.23, 8.75], [3.78, 0.82, 2.87]], "O": [[5.62, 5.27, 9.6], [10.4, 8.07, 11.22], [6.46, 6.99, 6.6], [0.12, 2.8, 6.49], [7.37, 10.95, 1.63], [11.21, 9.41, 9.08], [0.87, 0.58, 8.05], [3.76, 11.05, 4.31], [7.82, 9.84, 8.84], [4.14, 3.09, 9.75], [1.62, 8.39, 10.76], [10.19, 8.95, 4.61], [10.17, 3.97, 1.97], [9.5, 11.05, 3.14], [1.24, 10.14, 4.29], [2.36, 5.07, 9.98], [2.69, 9.9, 6.5], [10.48, 5.4, 4.1], [8.03, 5.15, 2.87], [8.15, 4.86, 6.18], [9.94, 11.28, 5.69], [5.52, 6.9, 0.21], [1.38, 0.37, 10.91], [1.82, 1.0, 5.63], [9.86, 10.82, 0.55], [9.11, 7.25, 1.93], [8.83, 1.78, 1.58], [3.78, 7.8, 5.54], [0.15, 1.73, 1.57], [0.81, 7.92, 3.02], [6.1, 11.18, 10.56], [6.55, 7.4, 2.54], [8.52, 6.35, 10.55], [5.07, 0.68, 1.66], [3.36, 5.12, 3.16], [5.22, 9.57, 8.58], [4.15, 4.65, 0.5], [8.09, 7.04, 4.58], [9.07, 7.05, 7.12], [8.59, 1.84, 8.75], [10.23, 2.88, 10.82], [0.24, 6.72, 9.13], [7.6, 8.47, 0.29], [2.5, 2.6, 7.59], [7.59, 2.21, 6.27], [6.31, 3.81, 4.58], [5.33, 9.39, 1.12], [1.06, 7.93, 5.76], [2.31, 0.58, 2.0], [4.35, 4.5, 7.47], [1.84, 5.2, 7.28], [6.74, 4.36, 0.49], [2.23, 2.86, 0.33], [3.97, 2.49, 3.28], [1.39, 3.38, 3.44], [7.74, 9.91, 4.98], [3.17, 3.89, 5.36], [6.33, 0.56, 7.95], [8.91, 3.21, 4.26], [2.57, 7.71, 7.99], [6.45, 3.17, 8.4]], "Si": [[1.2, 1.74, 7.03], [0.23, 8.12, 9.98], [1.59, 1.41, 0.8], [9.45, 4.48, 3.34], [7.92, 6.54, 6.14], [3.12, 3.9, 10.76], [7.31, 1.85, 7.83], [6.24, 8.06, 1.08], [5.11, 3.94, 8.77], [2.56, 8.21, 6.45], [10.18, 2.6, 1.07], [5.96, 10.89, 0.86], [7.65, 3.52, 5.34], [2.92, 3.67, 3.73], [8.0, 6.78, 3.01], [9.22, 10.34, 4.62], [8.92, 0.1, 1.65], [2.87, 4.01, 6.92], [0.48, 8.65, 4.38], [6.4, 10.59, 9.02], [5.55, 5.28, 11.27], [8.95, 7.48, 0.29], [2.4, 10.86, 5.18]], "Sr": [[6.28, 2.93, 2.34], [6.81, 7.55, 9.0], [11.07, 1.69, 4.28], [10.84, 5.24, 6.49], [4.87, 5.79, 4.95], [0.69, 9.74, 1.31], [9.71, 9.39, 7.29], [2.41, 10.22, 9.14], [1.07, 5.63, 2.37], [10.41, 0.55, 9.68], [5.6, 9.53, 5.95], [8.41, 4.05, 9.95]]}}, "density": {"method": "The volume that VASP's r²SCAN+rVV10 gave after the learned potential's quench.", "known_error": "It was 4% from the measured density (root mean square) in 45 oxide glasses and dense films.", "g_per_cm3": 3.14}, "thermal_conductivity": {"method": "Calculated by the harmonic theory of Allen and Feldman, in r²SCAN+rVV10 without spin, by our plane-wave PAW DFT code. That relaxed the cell's atoms again at its volume, to 0.003 eV/Å, and found its force constants by perturbation theory, at 500 eV and Γ. They were interpolated to 4×4×4 wavevectors, with the long-ranged forces of the Born charges. A mode's diffusivity sums its couplings to the others by the heat flux, and we gave that sum's delta function a Gaussian's standard deviation of 1.3 meV, which is four spacings of the lower half of the modes. The modes have Bose–Einstein statistics, and the structure is frozen at every temperature. Anharmonicity, the long free paths of sound waves, any electrons' heat and a film's interfaces are left out.", "known_error": "It usually reads low, and it failed its check on films. For about 55 bulk oxide glasses at room temperature, it gave a median 0.8 of the measured value, and 0.65 to 1.1 for eight in ten. About a quarter of those were measured as diffusivities, which we multiplied by our own heat capacities. For 19 oxide and nitride films the median was 0.8 too, but that range was 0.5 to 1.6, and it predicted the changes between one laboratory's films no better than assuming none. In–Zn and In–Ga–Zn oxides read 0.45 to 0.75, and no oxide of Hf or Zr could be checked. Other temperatures are nearly unchecked, and the cold values can be much lower still, as Si₃N₄'s was at 100 K.", "at_300_k_w_per_m_k": 0.663, "along_x_y_and_z_at_300_k_w_per_m_k": [0.594, 0.684, 0.711], "by_temperature_w_per_m_k": {"100 K": 0.374, "150 K": 0.488, "200 K": 0.565, "250 K": 0.621, "300 K": 0.663, "400 K": 0.722, "500 K": 0.759, "600 K": 0.784}}, "dielectric_response": {"method": "Perturbation theory in r²SCAN+rVV10 by our DFT code, on a shifted 2×2×2 mesh, with the ions' part from the harmonic modes at Γ. One soft mode can dominate that part in a cell.", "known_error": "These weren't themselves checked against measurements. In 356 oxide cells both constants were a median 2% above those of a method in VASP, whose static constant erred by about 25% against measured oxides. That one was 1.6 to 1.8 times too high for five of nine films with much La or Zr, and only 0.4 to 0.6 of the four highest measured constants, those of Nb₂O₅, SrTa₂O₆, LaLuO₃ and a bismuth borate.", "electronic_dielectric_constant": 2.5, "static_dielectric_constant": 7.49, "mean_born_charges_e": {"Al": 2.74, "O": -1.72, "Si": 3.06, "Sr": 2.41}}, "run_times": ["r²SCAN+rVV10 relaxation, perturbation theory with a field and Allen–Feldman sums in our DFT code (98 atoms): 475 s on 16 vCPUs (AMD EPYC)."]}